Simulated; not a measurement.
{"material": "amorphous SiO₂/largely crystalline HfO₂ with an oxide layer of 50% Sm and 50% Te", "family": "dipole layers between amorphous silica and largely crystalline hafnia", "design": {"dopant": "Sm", "codopant": "Te", "share": 50}, "added_cations_1e14_per_cm2": {"Sm": 3.63, "Te": 3.63}, "method": "Learned potentials made this structure. NEP89 quenched the two films, and PET-MAD relaxed them, and then, with every mass set to 25 u, melted the middle of the stack at 5000 K, held it at 3200 K for 4.5 ps, cooled it to 1400 K in 9 ps and then to 100 K, and relaxed it. r²SCAN in our DFT code at 500 eV (PAW, Γ point, dipole correction) then relaxed it for up to 12 steps, towards 0.12 eV/Å. Atoms tagged 0 stayed where the potentials put them, and those tagged 2 moved as one body. The undoped stacks' and crystalline oxides' values were calculated beforehand in our DFT code, with the same PAW files. A threshold shift is the vacuum step of a blank, which is the same stack with a layer of HfO₂, less this stack's. The learned potential is poor for open 4f shells, so it melted Y in place of Sm, and only the DFT relaxation tells the two apart. There Sm is trivalent, with its 4f electrons held in the core, so their levels are left out of the gap.", "check_against_measurements": "This method missed its check: for six elements, differences between mean shifts were 0.32 V off, where 0.25 was allowed and predicting no change gives 0.44. That supports a large change's direction, and not its size. The other quantities are unchecked. No measured shift was compared for Sm. No measured shift was compared for Te.", "limits": "There is no silicon channel, gate metal or fixed charge, and the layer was put at the interface by hand. The potentials have no explicit long-range electrostatics. PET-MAD's energies favour large dipoles more than r²SCAN's do, so it probably exaggerates differences between layers. The slab's free faces can set its gap. The melt's height is fixed by an assumed volume for each oxide, which the added thickness mostly repeats.", "note": "This is one small glass. Its step scatters from glass to glass by 0.6 to 1.2 V, depending on the layer, so only the mean of many is a prediction. A state's shares are as our DFT code divides it among the atoms, and another division would give other shares.", "caution": "Some of these results are doubtful; see the notes after them.", "zero_of_the_shifts": "The blank only adds HfO₂ to HfO₂, which should shift nothing, yet its vacuum step lies 0.26 ± 0.05 V from that of the stack with no layer, for an unknown cause. So the zero of these shifts is unsure by about that much, and those from the blank were mostly more negative than the measured ones.", "threshold_shift_of_all_cells_V": {"mean": -0.492, "standard_error": 0.078, "cells": 128, "mean_from_the_stack_with_no_layer": -0.228}, "r2SCAN": {"vacuum_step_hafnia_less_silica_eV": -0.769, "slab_gap_eV": 3.426, "highest_filled_state_shares": {"O": 0.96, "Si": 0.0, "Hf": 0.04, "Sm": 0.0, "Te": 0.0}, "lowest_empty_state_shares": {"O": 0.45, "Si": 0.02, "Hf": 0.05, "Sm": 0.04, "Te": 0.43}, "threshold_shift_V": -0.732, "largest_force_left_eV_per_angstrom": 0.107, "dopants": {"Sm": {"effective_coordination_number": 5.57, "oxygen_bond_angstrom": 2.341, "share_of_its_oxygens_on_Si": 0.43, "share_of_its_oxygens_on_Hf": 0.43}, "Te": {"effective_coordination_number": 3.24, "oxygen_bond_angstrom": 1.912, "share_of_its_oxygens_on_Si": 0.15, "share_of_its_oxygens_on_Hf": 0.46}}, "Si_O_Si_bridges": 40, "oxygens_on_one_Si": 16, "O_O_bonds": 0}, "structure_from_the_learned_potentials": {"cell_angstrom": [10.5, 10.5, 30.0], "elements": "O Si O O O O Si O O O Si O O O Si O O Si O Si O Si O O O Si O Si Si O Si Si O O O O Si O O O O O Si O O O O O Si Si Si Si O O O O O O O O Si O O Si Si Si O O Si O Si O O Hf O Hf Hf Hf Hf O Hf O Hf Hf O O Hf O Hf O Hf O Hf O O Hf O O O Hf O Hf O O O O O O O O O O Hf O O O O O O O O O O O Hf Hf Hf O Hf O O Hf O O O O Hf O Hf O Hf O O O O O O O Sm O O Sm O Te Te Te O Sm O O O O Sm O O Te", "tags": "0101000010011010010001010111010000100011110111101101010110111110100100111122112212211212121122221111122122211221212221111222122111121211122221211111111111111111111111", "positions_angstrom": [[2.121, 7.28, 5.373], [6.378, 8.622, 10.109], [10.264, 1.556, 8.108], [9.825, 1.858, 19.988], [2.691, 8.242, 7.863], [8.355, 8.876, 6.928], [4.831, 10.38, 6.257], [0.05, 10.174, 6.148], [1.161, 9.608, 11.378], [6.27, 8.581, 8.496], [0.687, 0.964, 6.885], [2.106, 7.476, 12.64], [1.527, 2.833, 10.058], [10.127, 7.461, 5.744], [1.074, 7.959, 11.501], [0.096, 8.623, 8.16], [5.405, 4.219, 6.523], [6.077, 5.505, 10.137], [1.073, 3.748, 7.713], [0.381, 2.865, 8.867], [3.674, 9.359, 5.679], [8.561, 3.946, 10.815], [3.021, 3.514, 5.85], [7.713, 9.308, 10.744], [0.8, 4.905, 5.389], [5.381, 9.217, 17.615], [2.479, 6.035, 19.531], [1.47, 8.184, 17.175], [0.868, 6.426, 5.957], [1.268, 10.317, 13.895], [1.425, 3.586, 6.138], [3.498, 0.993, 8.48], [4.831, 1.484, 5.783], [4.603, 10.494, 7.849], [2.649, 1.57, 15.813], [6.742, 6.724, 6.766], [9.913, 8.779, 6.698], [4.023, 2.496, 8.082], [3.234, 0.599, 10.005], [3.316, 3.034, 12.027], [9.487, 0.059, 12.407], [7.957, 2.586, 11.467], [6.857, 8.356, 7.01], [1.463, 7.348, 10.037], [1.168, 4.292, 12.527], [9.671, 3.568, 9.708], [6.298, 7.051, 10.643], [1.055, 6.288, 7.576], [4.901, 3.082, 11.752], [7.26, 2.08, 12.872], [1.317, 7.613, 8.466], [8.049, 9.815, 12.28], [0.813, 2.128, 5.735], [7.517, 4.828, 9.958], [2.126, 0.716, 7.627], [8.223, 2.442, 14.112], [8.878, 9.705, 18.738], [6.137, 9.443, 6.014], [0.879, 1.785, 12.323], [10.073, 7.49, 11.896], [4.409, 0.362, 11.12], [8.943, 4.826, 12.154], [6.996, 0.48, 12.737], [5.452, 5.758, 7.136], [0.592, 0.17, 12.442], [3.242, 7.932, 6.345], [4.287, 6.706, 6.53], [5.154, 9.474, 10.72], [4.372, 2.923, 6.539], [5.309, 5.519, 8.743], [1.74, 3.04, 11.666], [4.674, 8.384, 14.543], [2.237, 8.521, 18.572], [4.335, 6.317, 18.751], [2.524, 3.39, 22.606], [4.274, 4.804, 23.092], [6.298, 8.026, 20.628], [9.476, 8.838, 20.474], [4.274, 10.052, 23.105], [6.028, 5.916, 22.811], [4.424, 0.696, 19.607], [9.523, 3.387, 22.61], [0.774, 4.802, 23.092], [2.288, 7.983, 20.511], [2.795, 1.865, 19.947], [2.524, 0.664, 22.809], [9.591, 5.565, 20.364], [4.273, 8.678, 24.577], [8.509, 8.907, 16.906], [7.77, 3.429, 24.564], [9.981, 6.01, 16.659], [1.785, 9.415, 16.09], [9.525, 2.136, 24.193], [2.523, 8.638, 22.622], [4.27, 3.432, 24.562], [0.775, 10.05, 23.105], [1.635, 6.758, 16.342], [4.713, 7.762, 17.437], [0.358, 7.279, 20.609], [2.567, 4.059, 20.095], [4.356, 10.498, 17.68], [7.776, 4.802, 23.095], [0.774, 6.236, 24.622], [7.754, 9.835, 21.031], [4.274, 0.993, 24.622], [6.021, 3.392, 22.608], [6.022, 8.64, 22.622], [9.839, 5.349, 18.49], [6.617, 9.46, 16.632], [0.775, 0.992, 24.623], [0.777, 3.431, 24.562], [1.281, 4.037, 15.425], [2.524, 7.383, 24.201], [0.858, 9.878, 20.744], [7.78, 6.236, 24.625], [9.524, 0.659, 22.814], [6.026, 0.665, 22.811], [8.234, 7.274, 20.437], [0.631, 0.502, 17.71], [7.929, 8.548, 13.249], [10.391, 7.982, 17.511], [9.525, 5.914, 22.807], [9.522, 8.636, 22.62], [4.274, 6.238, 24.621], [6.095, 4.08, 20.089], [7.773, 10.05, 23.107], [6.024, 2.14, 24.192], [10.035, 5.956, 14.433], [0.947, 1.045, 19.523], [8.196, 1.481, 17.096], [5.9, 1.947, 19.971], [2.525, 2.141, 24.191], [4.044, 9.953, 20.992], [2.523, 5.917, 22.806], [4.289, 7.503, 20.465], [6.796, 6.183, 13.755], [8.702, 6.703, 13.1], [7.774, 0.991, 24.627], [9.526, 7.383, 24.201], [0.774, 8.678, 24.577], [6.026, 7.385, 24.203], [0.78, 4.555, 20.932], [7.769, 8.676, 24.578], [6.006, 9.386, 19.161], [5.831, 2.868, 13.078], [6.141, 6.152, 19.57], [3.863, 0.264, 12.612], [5.224, 4.572, 11.159], [9.976, 3.687, 13.945], [4.296, 4.543, 21.016], [7.855, 4.623, 20.953], [7.941, 1.159, 19.328], [9.077, 4.088, 16.126], [0.508, 0.48, 15.774], [2.709, 3.353, 16.504], [7.494, 3.137, 16.59], [1.749, 3.311, 18.136], [1.902, 5.949, 14.079], [8.324, 7.003, 16.446], [4.035, 5.652, 14.288], [5.27, 1.761, 10.863], [7.338, 3.558, 18.46], [3.477, 10.157, 14.555], [9.578, 9.768, 15.521], [4.402, 4.304, 18.579], [5.083, 6.939, 13.386]]}, "structure_after_r2SCAN": {"cell_angstrom": [10.5, 10.5, 30.0], "elements": "O Si O O O O Si O O O Si O O O Si O O Si O Si O Si O O O Si O Si Si O Si Si O O O O Si O O O O O Si O O O O O Si Si Si Si O O O O O O O O Si O O Si Si Si O O Si O Si O O Hf O Hf Hf Hf Hf O Hf O Hf Hf O O Hf O Hf O Hf O Hf O O Hf O O O Hf O Hf O O O O O O O O O O Hf O O O O O O O O O O O Hf Hf Hf O Hf O O Hf O O O O Hf O Hf O Hf O O O O O O O Sm O O Sm O Te Te Te O Sm O O O O Sm O O Te", "tags": "0101000010011010010001010111010000100011110111101101010110111110100100111122112212211212121122221111122122211221212221111222122111121211122221211111111111111111111111", "positions_angstrom": [[2.121, 7.28, 5.373], [6.422, 8.549, 10.092], [10.264, 1.556, 8.108], [9.752, 1.293, 19.828], [2.691, 8.242, 7.863], [8.355, 8.876, 6.928], [4.831, 10.38, 6.257], [0.05, 10.174, 6.148], [1.21, 9.532, 11.28], [6.27, 8.581, 8.496], [0.687, 0.964, 6.885], [2.507, 7.53, 12.518], [1.564, 2.705, 9.988], [10.127, 7.461, 5.744], [1.292, 7.902, 11.522], [0.096, 8.623, 8.16], [5.405, 4.219, 6.523], [6.088, 5.437, 10.119], [1.073, 3.748, 7.713], [0.381, 2.865, 8.867], [3.674, 9.359, 5.679], [8.56, 3.9, 10.782], [3.021, 3.514, 5.85], [7.813, 9.197, 10.636], [0.8, 4.905, 5.389], [5.293, 8.649, 17.332], [2.266, 5.511, 19.325], [1.449, 7.779, 17.05], [0.868, 6.426, 5.957], [1.267, 10.132, 13.807], [1.425, 3.586, 6.138], [3.498, 0.993, 8.48], [4.831, 1.484, 5.783], [4.603, 10.494, 7.849], [2.56, 1.24, 15.791], [6.742, 6.724, 6.766], [9.913, 8.779, 6.698], [4.023, 2.496, 8.082], [3.277, 0.548, 10.002], [3.349, 2.932, 11.975], [9.527, -0.033, 12.327], [8.08, 2.52, 11.506], [6.857, 8.356, 7.01], [1.458, 7.276, 10.024], [1.166, 4.207, 12.32], [9.713, 3.579, 9.717], [6.376, 6.971, 10.603], [1.055, 6.288, 7.576], [4.93, 2.999, 11.709], [7.256, 1.906, 12.803], [1.317, 7.613, 8.466], [8.111, 9.684, 12.179], [0.813, 2.128, 5.735], [7.474, 4.669, 9.884], [2.126, 0.716, 7.627], [8.166, 2.114, 14.105], [8.742, 9.138, 18.6], [6.137, 9.443, 6.014], [0.932, 1.678, 12.279], [10.448, 7.306, 12.236], [4.465, 0.294, 11.102], [8.934, 4.83, 12.062], [7.006, 0.321, 12.574], [5.452, 5.758, 7.136], [0.634, 0.057, 12.371], [3.242, 7.932, 6.345], [4.287, 6.706, 6.53], [5.218, 9.403, 10.727], [4.372, 2.923, 6.539], [5.309, 5.519, 8.743], [1.788, 2.926, 11.579], [4.813, 8.109, 14.532], [2.185, 8.134, 18.464], [4.124, 5.804, 18.518], [2.265, 2.707, 22.412], [4.015, 4.121, 22.898], [6.069, 7.452, 20.417], [9.238, 8.176, 20.315], [4.015, 9.368, 22.912], [5.769, 5.233, 22.618], [4.199, 0.056, 19.28], [9.264, 2.703, 22.416], [0.515, 4.118, 22.898], [2.072, 7.375, 20.356], [2.567, 1.298, 19.55], [2.265, -0.019, 22.616], [9.337, 4.939, 20.221], [4.014, 7.994, 24.383], [8.52, 8.43, 16.725], [7.511, 2.746, 24.371], [10.002, 5.535, 16.579], [1.704, 8.983, 15.923], [9.266, 1.452, 24.0], [2.264, 7.955, 22.428], [4.012, 2.749, 24.369], [0.516, 9.367, 22.912], [1.704, 6.338, 16.29], [4.634, 7.19, 17.189], [0.131, 6.646, 20.421], [2.301, 3.512, 19.813], [4.278, 9.936, 17.241], [7.517, 4.119, 22.901], [0.515, 5.553, 24.429], [7.487, 9.161, 20.838], [4.016, 0.31, 24.428], [5.762, 2.709, 22.414], [5.763, 7.956, 22.428], [9.605, 4.849, 18.355], [6.632, 8.93, 16.509], [0.516, 0.309, 24.43], [0.518, 2.747, 24.369], [1.312, 3.745, 15.179], [2.265, 6.7, 24.007], [0.616, 9.196, 20.638], [7.521, 5.553, 24.432], [9.265, -0.024, 22.62], [5.767, -0.019, 22.618], [7.992, 6.635, 20.253], [0.475, -0.089, 17.591], [7.995, 8.396, 13.108], [10.377, 7.52, 17.386], [9.266, 5.231, 22.614], [9.263, 7.952, 22.427], [4.015, 5.554, 24.427], [5.832, 3.505, 19.829], [7.514, 9.366, 22.914], [5.766, 1.457, 23.999], [10.058, 5.626, 14.42], [0.793, 0.332, 19.436], [8.199, 1.023, 16.862], [5.594, 1.365, 19.666], [2.266, 1.457, 23.997], [3.779, 9.424, 20.764], [2.264, 5.233, 22.613], [4.079, 6.929, 20.276], [6.876, 6.015, 13.701], [8.782, 6.551, 13.164], [7.516, 0.308, 24.433], [9.267, 6.699, 24.007], [0.515, 7.994, 24.383], [5.767, 6.702, 24.009], [0.554, 3.94, 20.731], [7.51, 7.993, 24.385], [5.722, 8.845, 18.944], [5.866, 2.746, 13.021], [5.906, 5.586, 19.372], [3.939, 0.218, 12.596], [5.24, 4.507, 11.15], [10.004, 3.364, 13.789], [4.029, 3.893, 20.786], [7.589, 3.968, 20.755], [7.777, 0.661, 19.139], [9.107, 3.638, 16.026], [0.423, 0.084, 15.68], [2.694, 3.059, 16.285], [7.495, 2.679, 16.382], [1.63, 3.112, 17.825], [1.884, 5.86, 13.875], [8.349, 6.539, 16.257], [4.072, 5.436, 14.111], [5.329, 1.7, 10.799], [7.184, 2.981, 18.265], [3.527, 9.89, 14.563], [9.58, 9.312, 15.321], [4.244, 3.806, 18.31], [5.155, 6.735, 13.309]]}, "notes_on_the_results": {"known_limit": "Where our DFT code holds a lanthanide's 4f shell in the core, it uses pslibrary's PAW files with an added f projector. That projector was set by agreement with VASP, so a repeat in VASP isn't wholly independent. "}, "run_times": ["melt and quench of 2 cells with the learned potential PET-MAD, 64 runs (166 atoms): 2,149 to 7,914 s each on 4 vCPUs (AMD EPYC, Intel Xeon).", "r²SCAN relaxation in our DFT code, 128 runs (166 atoms): 129 to 959 s each on 16 vCPUs (AMD EPYC, Intel Xeon).", "HSE06 single point in our DFT code, 4 runs (166 atoms): 522 to 1,186 s each on 16 vCPUs (AMD EPYC, Intel Xeon)."]}